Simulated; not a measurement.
{"formula": "C18H14Cl2N2Zn", "space_group": "P-1", "property": "spin–orbit splittings at the band edges", "method": {"name": "r²SCAN with spin–orbit coupling", "program": "dft", "known_error": "In our tests on 11 semiconductors with no atom heavier than tellurium, r²SCAN's split-off energies were typically 5% under the measured ones (in Carrier and Wei, arXiv:cond-mat/0403409), while its gaps are usually too narrow, and its spin splittings have had only one test against measurement (Sakano et al., arXiv:1205.3005)."}, "notes": ["The bands, and so the gap, were made self-consistent with spin–orbit coupling, with no atom moved.", "The crystal has an inversion, which with time reversal keeps every level twofold, so no band's spins are split.", "Coordinates of k are in the reciprocal axes of the conventional cell.", "The remaining notes are on the crystal's structure and ground state.", "In a crystal of molecules, the gap in r²SCAN+rVV10 was typically 35 to 45% narrower than by G₀W₀ in our tests."], "values": {"r²SCAN_gap_without_the_coupling_eV": 3.0, "r²SCAN_gap_with_the_coupling_eV": 3.0, "valence_top_at": "near k = (0, 0.17, −0.33)", "conduction_bottom_at": "zone-boundary point k = (0.5, 0, 0)", "valence_spin_splitting_meV": 0, "valence_spin_splitting_coefficient_α_eV_Å": 0, "conduction_spin_splitting_meV": 0, "conduction_spin_splitting_coefficient_α_eV_Å": 0}, "structure": {"cell": {"a": 8.508, "b": 9.359, "c": 10.799, "alpha": 79.79, "beta": 72.51, "gamma": 73.14}, "sites": [["N", "2i", 0.0002, 0.0502, 0.2405], ["N", "2i", 0.094, 0.6723, 0.5684], ["H", "2i", 0.0302, 0.2211, 0.5709], ["H", "2i", 0.0966, 0.6647, 0.9979], ["H", "2i", 0.1307, 0.5907, 0.2682], ["H", "2i", 0.1776, 0.6281, 0.7905], ["H", "2i", 0.1901, 0.2134, 0.8784], ["H", "2i", 0.2417, 0.8614, 0.6515], ["H", "2i", 0.3324, 0.0114, 0.1474], ["H", "2i", 0.3758, 1.0231, 0.7218], ["H", "2i", 0.3442, 0.3671, 0.3308], ["H", "2i", 0.409, 0.6491, 0.9247], ["H", "2i", 0.3989, 0.4164, 0.8541], ["H", "2i", 0.4396, 0.7836, 0.2936], ["H", "2i", 0.5227, 0.8218, -0.001], ["H", "2i", 0.4986, 0.2281, 0.4958], ["Zn", "2i", 0.0917, 0.1967, 0.2994], ["C", "2i", 0.0385, 0.8484, 0.1121], ["C", "2i", 0.0691, 0.6832, 0.4511], ["C", "2i", 0.1054, 0.9468, 0.1565], ["C", "2i", 0.1503, 0.7409, 0.0277], ["C", "2i", 0.1382, 0.1397, 0.8438], ["C", "2i", 0.1646, 0.9434, 0.7193], ["C", "2i", 0.1583, 0.577, 0.3617], ["C", "2i", 0.216, 0.5531, 0.6037], ["C", "2i", 0.2397, 0.0361, 0.759], ["C", "2i", 0.2504, 0.5425, 0.7251], ["C", "2i", 0.2814, 0.9366, 0.1136], ["C", "2i", 0.2764, 0.4537, 0.3962], ["C", "2i", 0.3218, 0.732, 0.9886], ["C", "2i", 0.3094, 0.4391, 0.5186], ["C", "2i", 0.3736, 0.4239, 0.7602], ["C", "2i", 0.3869, 0.8311, 0.0313], ["C", "2i", 0.4323, 0.3169, 0.5591], ["C", "2i", 0.4647, 0.31, 0.6772], ["Cl", "2i", 0.1836, 0.3461, 0.1214], ["Cl", "2i", 0.2898, 0.0657, 0.4026]], "relaxed_in": "r²SCAN+rVV10", "starting_structure": "a measured one from the Crystallography Open Database"}, "ground_state": {"method": "r²SCAN+rVV10", "program": "dft", "energy_above_hull_meV_per_atom": 175, "magnetic_order": "none"}, "notes_on_the_results": {"notes": ["Without the coupling, neither edge is a threefold level that lies clear of the other bands, so no split-off energy is given.", "The remaining notes are on the crystal's structure and ground state.", "Its volume ends 7% smaller than in the measured structure from which it began. The calculation leaves out thermal and zero-point expansion."]}, "run_times": {"this_property": ["r²SCAN single point, 2 runs (74 atoms): 7 s (18 k-points) and 43 s (60 k-points) on 16 vCPUs.", "r²SCAN single point with band energies, 3 runs (74 atoms, 18 k-points): from 10 s (bands at 15 k-points) to 2.1 min (bands at 68 k-points) on 16 vCPUs, summing to 3.4 min.", "r²SCAN+SOC single point with band energies (74 atoms, 18 k-points, with a search for the band edges over many further k-points): 35 s on 16 vCPUs (AMD EPYC).", "Together these used 78 vCPU-minutes."]}}